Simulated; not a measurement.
{"formula": "Ba2ScO3F", "space_group": "I4mm", "property": "point defect", "of": {"defect": "Ba vacancy", "site": ["Ba", "2a", 0, 0, 0]}, "method": {"name": "r²SCAN supercell at one k-point, searched from several starting structures in PBEsol, corrected for its size, and set against HSE06's band edges", "program": "VASP 6.6.1, with our DFT code for the band edges and the permittivity, and pydefect 0.10.1 for the correction", "known_error": "This sort of defect wasn't checked systematically, but donors' levels deeper than 0.1 eV were 0.4 eV from measured ones on average, and anion vacancies' 0.6 eV, and localised holes were up to 0.8 eV too deep; formation energies were 0.5 eV off for Schottky and Frenkel pairs, nearly all in halides, and a like calculation of neutral oxygen vacancies was 0.8 eV off."}, "notes": ["At a charge of 0 or above, the vacancy's holes can bond the anions around it in many ways. So further starting structures brought those anions together, or moved one towards the empty site. The most promising new structures, if any, were also relaxed in r²SCAN, and count where it finds them clearly lower. A still lower one isn't ruled out.", "The remaining notes are on the crystal's structure and ground state.", "The gap in r²SCAN is typically 20 to 30% too narrow, by our tests."], "caution": "Some of these results are doubtful; see the notes after them.", "structure": {"cell": {"a": 4.148, "c": 13.523}, "sites": [["Ba", "2a", 0, 0, 0], ["Ba", "2a", 0, 0, 0.275], ["Sc", "2a", 0, 0, 0.6258], ["O", "2a", 0, 0, 0.4764], ["O", "4b", 0, 0.5, 0.1447], ["F", "2a", 0, 0, 0.8036]], "relaxed_in": "r²SCAN", "starting_structure": "a calculated one from the Materials Project"}, "values": {"host_band_gap_eV": 5.04, "stable_charges": null, "transition_levels": [{"charges": "+2/+1", "above_valence_band_eV": null, "below_conduction_band_eV": null}, {"charges": "+1/-1", "above_valence_band_eV": null, "below_conduction_band_eV": null}, {"charges": "-1/-2", "above_valence_band_eV": 0.95, "below_conduction_band_eV": 4.09, "kind": "hole localised at the defect"}], "formation_energy_with_fermi_level_at_valence_band_top_eV": {"+2": 3.66, "+1": null, "0": 4.32, "-1": 4.41, "-2": 5.36}, "formation_energy_with_fermi_level_in_mid_gap_eV": 0.32, "growth_for_these_energies": {"favours_the_defect": "most", "chemical_potentials_from_elements_at_0_K_eV": {"Ba": -4.62}, "in_equilibrium_with": ["O₂ gas at 1000 K and 1 bar", "solid Ba₃Sc₂O₅F₂ from Alexandria"]}, "opposite_growth": {"chemical_potentials_from_elements_at_0_K_eV": {"Ba": 0.0}, "in_equilibrium_with": ["elemental Ba"], "adds_to_formation_energy_eV": 4.62}, "unpaired_electrons": {"+2": 0, "-1": 1, "-2": 0}, "capture_of_a_carrier": {"charge_before": -1, "captures": "electron", "zero_phonon_line_eV": 4.09, "relaxation_energy_eV": 0.91, "mean_phonon_energy_meV": 45, "huang_rhys_factor": 20.4, "classical_barrier_to_nonradiative_capture_eV": 2.79, "emission_peak_if_radiative_eV": 3.18, "emission_width_at_300_K_eV": 0.57}}, "ground_state": {"method": "r²SCAN", "program": "our DFT code", "energy_above_hull_meV_per_atom": 0, "magnetic_order": "none"}, "notes_on_the_results": {"notes": ["Charges from +2 to −2 were calculated, in a supercell of 63 atoms whose images lie 11.1 Å apart. There, at one mean-value k-point, away from Γ, VASP relaxed 32 defect structures with PBEsol, and then, with r²SCAN, the best at each charge that the defect held. A relaxation stops, often at its first step in the second functional, once it is predicted to gain under 4 meV more in the first or 8 meV in the second, and that gain is counted. One that runs out of steps may have up to 50 meV left. The size correction (after Kumagai and Oba) uses a static permittivity of 12 to 21 by axis. Of two sites it is on the one that is lowest at a charge of −2, by 0.21 eV in PBEsol. Its other charges were started only there, and on another site its levels may differ.", "Aligned by the mean electrostatic potential, HSE06's valence-band top lies 0.72 eV below r²SCAN's, and its conduction-band bottom 0.35 eV above r²SCAN's, whose gap is 3.97 eV with the supercell's settings. Unless it is said below, a deep level stays put while those edges move, so its depth changes by that edge's shift.", "The level (+1/−1) isn't settled: at a charge of +1, its electron might trap itself in so polar a crystal, and no distortion that would trap it was calculated. Whatever that state's energy, the charges +2 and 0 cross 0.33 eV above the valence-band top and 4.71 eV below the conduction-band bottom. At the level (−1/−2) the hole is localised on a single O (one with 4 Ba and 1 Sc neighbours). Its energy is taken from the orbital that it empties, in the distorted cell with that orbital filled, since r²SCAN would spread it out, and moves with the valence-band top from r²SCAN to HSE06.", "At a charge of −2, its nearest F (at first 2.66 Å away) moves about 0.1 Å outwards, and its 8 nearest O (at first 2.85 to 2.95 Å away) move by up to 0.3 Å outwards. At a charge of +2, one O atom nearby moves 2.0 Å towards the site, and then has 2 O at 1.47 to 1.50 Å. At a charge of −1 the defect has the localised hole. 79% of its orbital is on one O. The O's bond to Sc, of 2.00 Å, lengthens by 0.16 Å, and its 4 bonds to Ba, of 2.67 to 2.95 Å, lengthen by between 0.04 and 0.12 Å.", "At a charge of 0 it or the atoms near it can rearrange, but the best such structure that was found misses being stable by 0.16 eV where it comes nearest: one O atom nearby moves 1.1 Å towards the site, and then has 1 O at 1.50 Å, while one other O atom moves 0.6 Å towards the site.", "At a charge of −1 the defect can capture an electron from the conduction-band bottom, which frees 4.09 eV. The atoms then move, by 2.6 amu^½ Å in mass-weighted distance, and give 0.91 eV to phonons, so the emission peaks at 3.18 eV. Of that relaxation, 0.35 eV is the correction for the cell's size, mostly for the ions' polarisation beyond it. The motion and its forces are only those within the cell. By the forces that set off that motion, the phonons' mean energy is 45 meV, and so the Huang–Rhys factor is 20. That makes the band 0.47 eV wide at half its height in the cold, and 0.57 eV at 300 K. The two states' parabolas cross 2.8 eV up, which is the classical barrier to capture without light. Any error in HSE06's gap passes into these energies. Stiff modes rule the phonons' mean energy, so the Huang–Rhys factor is a lower bound. In our tests in GaN, this method's emission peaks were 0.15 to 0.9 eV too low.", "These further numbers aren't settled. A state at a charge of +1 isn't counted, since this method can't put a further, loosely held hole on the same footing as the trapped first one. If it is counted, then by r²SCAN's own states, at +2, +1, 0, −1 and −2, without the trapped one, (+2/+1) lies 0.10 eV inside the valence band, and (+1/−2) lies 0.60 eV above the valence-band top.", "There is only a bound on the energy at a charge of +1, so the levels on either side aren't settled. With the Fermi level at the valence-band top, Sc on Ba's site and a distant vacancy of Sc together cost 0.8 eV less, so there this vacancy may turn into such a pair. By this method a hole also traps itself in the perfect crystal, by 0.35 eV, so no more than the rest of its depth binds it to the defect.", "These numbers aren't settled, and are only for information. The charges that came out stable are +2, −1 and −2. With the Fermi level at the valence-band top, the formation energy came out at 8.61 eV or less at a charge of +1. A bound isn't a run's energy, but that of the next charge with a weakly bound carrier added. Counted from the valence-band top, the runs put the level (+2/−1) at 0.25 eV.", "F₂ and O₂ are taken as no richer than at 1000 K and 1 bar, and all else is at 0 K. With the Fermi level less than 2.36 eV below the conduction-band bottom its energy is below zero, so it would form until it had pushed the Fermi level back.", "Only the nearest neighbours are listed, so longer bonds may be left out. HSE06 often makes so wide a gap too narrow, by a few tenths of an eV or, in the widest, by over 2 eV, so levels may lie further from one edge or both than is given, and one just inside the true gap may be missed. The edges' error also passes into the formation energies of charged states, and of those with a shallow or localised carrier.", "Another form of this crystal is 4 meV per atom lower, so this one may be unstable to a distortion that this supercell can't hold."]}, "run_times": {"this_property": ["Our DFT code, r²SCAN single point (7 atoms, 72 k-points): 5 s on 4 vCPUs (Intel Xeon).", "Our DFT code, HSE06 single point with band energies (7 atoms, 75 k-points, bands at 2 k-points): 17 s on 16 vCPUs (Intel Xeon).", "Our DFT code, r²SCAN single point with band energies (7 atoms, 147 k-points, bands at 4 k-points): 5 s on 4 vCPUs (Intel Xeon).", "Our DFT code, r²SCAN DFPT Γ-point phonons, permittivity and Born charges with their ground state (7 atoms, 72 k-points, further k-points of its own for the field's response): 31 s on 4 vCPUs (AMD EPYC).", "pydefect, finite-size charge corrections, 39 runs: 1 to 4 s each on 4 vCPUs (AMD EPYC), summing to 90 s.", "Its runs, timed or not, include those on the perfect crystal, and any on an element, but not those behind its hull of competing phases."]}}